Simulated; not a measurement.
{"formula": "SrLaRhO4", "space_group": "I4mm", "property": "plasma frequency and Fermi velocity", "method": {"name": "r²SCAN", "program": "The DFT code and BoltzTraP2 26.3.1", "known_error": "In our tests on 28 metals, its plasma frequencies missed the measured ones by 13% in the median and were mostly too high, most of all in the magnets Fe and FeSn, at 1.7 and 2.6 times the measured."}, "notes": ["BoltzTraP2 interpolated the bands from 525 irreducible k-points. The sums over the Fermi surface are at 300 K, without spin–orbit coupling. The plasma frequency is Drude's, unscreened. All electrons are taken to have one mean free path λ, which isn't calculated. Correlations that make electrons heavier are left out."], "caution": "Some of these results are doubtful; see the notes after them.", "structure": {"cell": {"a": 3.961, "c": 12.389}, "sites": [["Sr", "2a", 0, 0, 0], ["La", "2a", 0, 0, 0.2807], ["Rh", "2a", 0, 0, 0.6345], ["O", "2a", 0, 0, 0.4679], ["O", "2a", 0, 0, 0.8048], ["O", "4b", 0, 0.5, 0.152]], "relaxed_in": "r²SCAN", "starting_structure": "a calculated one from the Alexandria database"}, "values": {"plasma_frequency_eV": 0.53, "rms_fermi_velocity_1e5_m_per_s": 1.91, "resistivity_times_mean_free_path_1e-16_ohm_m2": 399, "lowest_plasma_frequency_eV": 0.1, "highest_plasma_frequency_eV": 0.65, "resistivity_times_mean_free_path_along_best_axis_1e-16_ohm_m2": 276, "resistivity_times_mean_free_path_along_worst_axis_1e-16_ohm_m2": null}, "ground_state": {"method": "r²SCAN", "program": "dft", "energy_above_hull_meV_per_atom": 30, "magnetic_order": "none"}, "notes_on_the_results": {"notes": ["The plasma frequency is 0.65 eV in the ab plane and 0.10 along c, with a root mean square of 0.53. On their own k-mesh, these sums have 0.042 states per eV and atom at the Fermi level.", "The resistivity times λ is 276 × 10⁻¹⁶ Ω m² in the ab plane and 3700 along c, with a harmonic mean of 399. A product of over 999 isn't given as a value, since it is only rough, and the k-mesh's noise can make it far too low.", "A plasma frequency under 0.2 eV may be mostly the k-mesh's noise.", "In this method it has few carriers, whose number rests on a slight overlap of the bands, so these figures are only rough.", "The remaining notes are on the crystal's structure and ground state.", "The ground state's bands, in r²SCAN, touch or overlap only slightly, and that functional can close a real gap."]}, "run_times": {"this_property": ["r²SCAN single point with band energies, 2 runs (7 atoms, 512 k-points): 16 s (bands at 87 k-points) and 27 s (bands at 210 k-points) on 4 vCPUs (AMD EPYC).", "r²SCAN single point with band energies, 3 runs (7 atoms, 512 k-points): from 10 s (bands at 320 k-points) to 15 s (bands at 525 k-points) on 16 vCPUs (AMD EPYC), summing to 37 s.", "BoltzTraP2, band interpolation and Boltzmann transport, 3 runs (7 atoms): from 2 s (4 bands, 87 irreducible k-points) to 3 s (3 bands, 525 irreducible k-points) on 4 vCPUs (AMD EPYC), summing to 7 s.", "Together these used 13 vCPU-minutes."]}}